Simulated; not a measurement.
{"formula": "MnRh12Pt3", "space_group": "P4/mmm", "property": "plasma frequency and Fermi velocity", "method": {"name": "r²SCAN", "program": "The DFT code and BoltzTraP2 26.3.1", "known_error": "In our tests on 28 metals, its plasma frequencies missed the measured ones by 13% in the median and were mostly too high, most of all in the magnets Fe and FeSn, at 1.7 and 2.6 times the measured."}, "notes": ["BoltzTraP2 interpolated the bands from 11025 irreducible k-points. The sums over the Fermi surface are at 300 K, without spin–orbit coupling. The plasma frequency is Drude's, unscreened. All electrons are taken to have one mean free path λ, which isn't calculated. Correlations that make electrons heavier are left out.", "These are the figures of the magnetic order that is given, and can change much with that order.", "The remaining notes are on the crystal's structure and ground state.", "r²SCAN can give a metal moments that are too large, or that the real one lacks, and can choose the wrong order."], "values": {"plasma_frequency_eV": 5.68, "rms_fermi_velocity_1e5_m_per_s": 3.63, "resistivity_times_mean_free_path_1e-16_ohm_m2": 6.17, "lowest_plasma_frequency_eV": 4.7, "highest_plasma_frequency_eV": 6.11, "resistivity_times_mean_free_path_along_best_axis_1e-16_ohm_m2": 5.4, "resistivity_times_mean_free_path_along_worst_axis_1e-16_ohm_m2": 8.64, "spin_polarisation_of_current_percent": 19}, "structure": {"cell": {"a": 3.827, "c": 15.312}, "sites": [["Mn", "1a", 0, 0, 0], ["Rh", "1c", 0.5, 0.5, 0], ["Rh", "1d", 0.5, 0.5, 0.5], ["Rh", "2h", 0.5, 0.5, 0.2487], ["Rh", "4i", 0, 0.5, 0.1229], ["Rh", "4i", 0, 0.5, 0.3745], ["Pt", "1b", 0, 0, 0.5], ["Pt", "2g", 0, 0, 0.2496]], "relaxed_in": "r²SCAN", "starting_structure": "a calculated one from the Alexandria database"}, "ground_state": {"method": "r²SCAN", "program": "dft", "energy_above_hull_meV_per_atom": 61, "magnetic_order": "ferromagnetic"}, "notes_on_the_results": {"notes": ["The plasma frequency is 6.11 eV in the ab plane and 4.70 along c, with a root mean square of 5.68.", "The resistivity times λ is 5.40 × 10⁻¹⁶ Ω m² in the ab plane and 8.64 along c, with a harmonic mean of 6.17.", "The mean plasma frequency is 4.37 eV for the majority spin and 3.62 eV for the minority spin, which add in squares. In these sums the two spins have 0.72 and 0.59 states per eV and atom, with root-mean-square velocities of 3.77 and 3.45 × 10⁵ m/s. With one relaxation time, the current's spin polarisation is 19%, in favour of the majority spin."]}, "run_times": {"this_property": ["r²SCAN single point with band energies, 80 runs (16 atoms, 1,152 k-points, spin-polarised): from 36 s (bands at 45 k-points) to 3.9 min (bands at 269 k-points) on 16 vCPUs (Intel Xeon), summing to 2.8 h.", "BoltzTraP2, band interpolation and Boltzmann transport, 5 runs (16 atoms): from 5 s (42 bands, 45 irreducible k-points) to 39 s (46 bands, 1,539 irreducible k-points) on 4 vCPUs (Intel Xeon), summing to 71 s.", "BoltzTraP2, band interpolation and Boltzmann transport, 2 runs (16 atoms, 46 bands): 1.8 min (4,075 irreducible k-points) and 14 min (11,025 irreducible k-points) on 32 vCPUs (AMD EPYC).", "Together these used 54 vCPU-hours."]}}